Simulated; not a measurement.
{"formula": "Cs3AcF7", "space_group": "Cm", "property": "relaxed structure and formation energy", "method": {"name": "r²SCAN", "program": "dft", "known_error": "On oxides and halides in our tests, it missed measured formation enthalpies by 0.07 eV per atom and volumes by 1% on average."}, "notes": ["A learned potential took the relaxation's first steps, and DFT finished it. No distortion of lower symmetry was looked for, except any that an order of spins or orbitals brings, so the crystal may be unstable against one.", "The values with spin–orbit coupling rest on a further run, with no atom moved and the spins started along c. All the others leave it out.", "The hull is built from a list of measured and predicted phases of these elements, in the same method. Most of those were relaxed by a learned potential and then loosely by DFT, which in a few left the potential's cell as it was.", "A label such as Cs1 counts that element's sites, in the structure's order.", "The formation energy is relative to bcc Cs, fcc Ac and F₂ molecules.", "Our list of phases has no other structure of this formula, so none was compared.", "Actinium has no stable isotope, so this crystal is radioactive.", "Where the moments lie on non-metals, the gap in r²SCAN can be far narrower than a hybrid functional's.", "With spin–orbit coupling a gap in r²SCAN is usually too narrow, so it needn't be nearer the real one than the gap without.", "r²SCAN can choose the wrong magnetic order, or give one to a crystal that really has none."], "caution": "Some of these results are doubtful; see the notes after them.", "structure": {"cell": {"a": 9.895, "b": 9.119, "c": 7.765, "beta": 125.4}, "sites": [["Cs", "2a", 0, 0, 0], ["Cs", "4b", 0.0142, 0.2766, 0.5494], ["Ac", "2a", 0.5184, 0, 0.0549], ["F", "2a", 0.3579, 0, 0.1979], ["F", "2a", 0.6709, 0, 0.9006], ["F", "2a", 0.7642, 0, 0.4416], ["F", "4b", 0.1503, 0.2722, 0.2809], ["F", "4b", 0.3669, 0.1949, 0.8082]], "relaxed_in": "r²SCAN", "before_relaxation": {"source": "a calculated one from the Alexandria database", "space_group": "Cm", "cell": {"a": 9.942, "b": 9.665, "c": 7.701, "beta": 127.62}, "sites": [["Cs", "2a", 0, 0, 0], ["Cs", "4b", 0.0027, 0.2705, 0.5586], ["Ac", "2a", 0.5432, 0, 0.1013], ["F", "2a", 0.3738, 0, 0.2292], ["F", "2a", 0.6787, 0, 0.927], ["F", "2a", 0.8195, 0, 0.4804], ["F", "4b", 0.1183, 0.2622, 0.2564], ["F", "4b", 0.3569, 0.1679, 0.8114]]}}, "values": {"formation_energy_eV_per_atom": -3.181, "energy_above_hull_meV_per_atom": 92, "cohesive_energy_eV_per_atom": 4.25, "band_gap_eV": 0.48, "gap_is_direct": true, "least_direct_gap_eV": 0.48, "density_g_per_cm3": 4.41, "volume_Å3_per_atom": 25.96, "magnetic_order": "ferromagnetic", "kind_of_order_is_decided_in_this_method": false, "net_moment_μB_per_formula_unit": 1.0, "formation_energy_with_spin_orbit_eV_per_atom": -3.181, "band_gap_with_spin_orbit_eV": 0.35, "dimensions_of_bonding": 3, "is_polar": true, "nearest_neighbours_Å": {"F–F": 2.35, "Ac–F": 2.4, "Cs–F": 2.88}, "neighbours": {"Cs1": "7 F (6 at 2.88 to 3.07 and 1 at 3.54 Å)", "Cs2": "8 F at 2.94 to 3.66 Å", "Ac": "7 F (2 at 2.40, 2 at 2.41 and 3 at 2.54 Å)", "F1, F2 and F5": "1 Ac at 2.40 to 2.41 Å and 3 Cs at 2.88 to 3.10 Å", "F3": "2 F at 2.35 Å, 1 Ac at 2.54 Å and 5 Cs (2 at 3.28, 1 at 3.54 and 2 at 3.66 Å)", "F4": "1 F at 2.35 Å, 1 Ac at 2.54 Å and 3 Cs (1 at 2.97, 1 at 3.06 and 1 at 3.07 Å)"}, "lowest_mixture_of_other_formulas": [{"formula": "CsAcF4", "space_group": "Pnma", "share_of_atoms": 0.545, "formation_energy_eV_per_atom": -4.025, "structure_is_by_analogy": true}, {"formula": "CsF2", "space_group": "I4/mmm", "share_of_atoms": 0.273, "formation_energy_eV_per_atom": -2.049, "structure_is_from": "Alexandria"}, {"formula": "CsF", "space_group": "Fm-3m", "share_of_atoms": 0.182, "formation_energy_eV_per_atom": -2.856, "structure_is_from": "the Materials Project"}], "energy_above_that_mixture_meV_per_atom": 92}, "notes_on_the_results": {"notes": ["The lowest orders that were compared lie within 1 meV per magnetic atom of each other, so in this method the crystal would order only below about 10 K, if at all, unless other pairs of spins couple more strongly.", "The crystal's relaxation moved far from the starting structure.", "The magnetic order is undecided, since the lowest states are too close to rank with confidence.", "The band gap is direct, at Γ. Both edges of the gap belong to the minority spin. The conduction bands are as low at the zone-boundary point k = (0.5, 0.5, 0), to within 0.01 eV. Here k is in the reciprocal axes of the conventional cell."]}, "run_times": {"relaxation_and_ground_state": ["The learned potential PET-MAD, first guess at the structure, which DFT may not use (11 atoms): 14 s on 4 vCPUs (Intel Xeon).", "r²SCAN single point, 8 runs (11 atoms): from 25 s (45 k-points, light settings) to 58 s (32 k-points, spin-polarised) on 4 vCPUs (Intel Xeon), summing to 5.2 min.", "r²SCAN single point, 9 runs (spin-polarised): from 16 s (22 atoms, 24 k-points, light settings) to 65 s (22 atoms, 64 k-points) on 16 vCPUs (Intel Xeon), summing to 4.7 min.", "r²SCAN relaxation (11 atoms, 147 k-points, spin-polarised, 19 steps): 13 min on 16 vCPUs (Intel Xeon).", "r²SCAN single point with band energies, 2 runs (11 atoms, 128 k-points, spin-polarised): 56 s (bands at 58 k-points) and 72 s (bands at 141 k-points) on 16 vCPUs (Intel Xeon).", "r²SCAN single point with band energies (11 atoms, 45 k-points, bands at 15 k-points, spin-polarised): 67 s on 4 vCPUs (Intel Xeon).", "r²SCAN+SOC single point with band energies, 2 runs (11 atoms, 45 k-points): 82 s (bands at 15 k-points) and 7.9 min (with a search for the band edges over many further k-points) on 16 vCPUs (Intel Xeon).", "Together these used 8.2 vCPU-hours."]}}